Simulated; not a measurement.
{"formula": "Cs2Rb2ZnBi2", "space_group": "R-3m", "property": "spin–orbit splittings at the band edges", "method": {"name": "r²SCAN with spin–orbit coupling", "program": "dft", "known_error": "In our tests on 11 semiconductors with no atom heavier than tellurium, r²SCAN's split-off energies were typically 5% under the measured ones (in Carrier and Wei, arXiv:cond-mat/0403409), while its gaps are usually too narrow, and its spin splittings have had only one test against measurement (Sakano et al., arXiv:1205.3005)."}, "notes": ["The bands, and so the gap, were made self-consistent with spin–orbit coupling, with no atom moved.", "The crystal has an inversion, which with time reversal keeps every level twofold, so no band's spins are split.", "Coordinates of k are in the reciprocal axes of the conventional cell.", "The remaining notes are on the crystal's structure and ground state.", "The ground state's two gaps alone don't show whether spin–orbit coupling has inverted the bands.", "Without spin–orbit coupling, the gap in r²SCAN+rVV10 of a compound of Pb, Bi or Po can be far wider than the real one, as it is in PbTe and Bi₂Te₃.", "With spin–orbit coupling a gap in r²SCAN+rVV10 is usually too narrow, unless the bands are inverted, so it needn't be nearer the real one than the gap without."], "caution": "Some of these results are doubtful; see the notes after them.", "values": {"r²SCAN_gap_without_the_coupling_eV": 0.79, "r²SCAN_gap_with_the_coupling_eV": 0.5, "valence_top_at": "Γ", "conduction_bottom_at": "Γ", "valence_spin_splitting_meV": 0, "valence_spin_splitting_coefficient_α_eV_Å": 0, "conduction_spin_splitting_meV": 0, "conduction_spin_splitting_coefficient_α_eV_Å": 0}, "structure": {"cell": {"a": 6.329, "c": 31.118}, "sites": [["Cs", "6c", 0, 0, 0.2062], ["Rb", "6c", 0, 0, 0.3724], ["Zn", "3a", 0, 0, 0], ["Bi", "6c", 0, 0, 0.0817]], "relaxed_in": "r²SCAN+rVV10", "starting_structure": "a calculated one from the Open Quantum Materials Database"}, "ground_state": {"method": "r²SCAN+rVV10", "program": "dft", "energy_above_hull_meV_per_atom": 16, "magnetic_order": "none"}, "notes_on_the_results": {"notes": ["In so narrow a gap the coupling may have inverted the bands, which this calculation doesn't check.", "Without the coupling, the valence edge at the zone-boundary point k = (0.5, 0, 0.5) has three levels within 601 meV. With it, the second pair of levels there lies 466 meV lower than the first, and the third 966 meV lower. The closest fit to one threefold level has a split-off energy of 600 meV. That doesn't count as a value, since levels so far apart may be unrelated, and fit by chance.", "Without the coupling, the conduction edge isn't a threefold level that lies clear of the other bands, so it gets no split-off energy."]}, "run_times": {"this_property": ["r²SCAN single point, 2 runs (7 atoms): 6 s (32 k-points) and 7 s (108 k-points) on 4 vCPUs (AMD EPYC).", "r²SCAN single point with band energies, 2 runs (7 atoms, 64 k-points): 8 s (bands at 9 k-points) and 13 s (bands at 49 k-points) on 4 vCPUs (AMD EPYC).", "r²SCAN+SOC single point with band energies (7 atoms, 49 k-points, with a search for the band edges over many further k-points): 10 s on 16 vCPUs (AMD EPYC).", "Together these used 4.9 vCPU-minutes."]}}